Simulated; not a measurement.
{"formula": "Sr3NiPtO6", "space_group": "R-3c", "property": "thermal expansion", "method": {"name": "the quasi-harmonic approximation to first order (Grüneisen's relation), by finite displacements in r²SCAN+U", "program": "The DFT code for the forces and stresses, with our own scripts for the phonons and their sums", "known_error": "In our test of r²SCAN on 31 insulators without moments, mostly simple and all bonded in three dimensions, the mean coefficient near 300 K was typically 9% from the measured one, and nine in ten were within 20%, while the seven whose axes were compared, all uniaxial, were typically 1 × 10⁻⁶/K off along an axis and 4 at worst, which a crystal that expands more may exceed."}, "notes": ["The phonons are frozen waves at one special wavevector, in a supercell of 44 atoms, with the crystal pulled and pushed by up to 0.8%.", "The modes and the stiffness are kept as at 0 K, so above 300 K a real crystal's coefficient usually rises further than these do.", "The full quasi-harmonic approximation, which lets the crystal soften as it swells, tends to overshoot in insulators. Here the full approximation takes each frequency as a straight line in the strain. In our test on seven cubic crystals, a fifth to a third of its rise over the first-order value came from that simplification.", "The middle third of the modes may mix unlike ones, so its mean frequency may be that of none of them.", "The listed modes are at the volume of 0 K, and their Grüneisen parameters are for pressure from all sides. A single mode's is less sure than a group's, above all at a low frequency.", "Left out are defects, melting and other changes of phase, and any anharmonicity beyond the modes' shift with strain.", "The spins are held in their order of 0 K at every temperature, so the change of volume as that order is lost, as in Invar, is left out too, as is their heat capacity.", "Heat's excitation of an ion's low-lying d or f levels isn't calculated, so where such levels are unequally filled the axes can be far off.", "A mean coefficient is over the directions, and at one temperature unless a range is named. The bulk moduli are Reuss's bound. Those at 0 and 300 K are the static lattice's at those temperatures' volumes, so they have only the softening that comes from swelling. The modes are grouped by frequency, and their Grüneisen parameters are weighted by heat capacity. Those, the thermal pressures and any compliances are at the volume of 0 K with zero-point motion, and the mean coefficient is the thermal pressure over three times the modulus there.", "Wavevectors q are in the reciprocal axes of the conventional cell.", "The values leave out spin–orbit coupling.", "The remaining notes are on the crystal's structure and ground state.", "In our tests on oxides of divalent Mn or Ni, the gap in r²SCAN with a U was mostly too narrow, by up to 1.8 eV.", "With spin–orbit coupling a gap in r²SCAN+U is usually too narrow, so it needn't be nearer the real one than the gap without.", "r²SCAN+U can choose the wrong magnetic order, or give one to a crystal that really has none."], "caution": "Some of these results are doubtful; see the notes after them.", "values": {"mean_linear_expansion_at_300_K_1e-6_per_K": 12.5, "expansion_by_axis_at_300_K_1e-6_per_K": {"a": 13.1, "b": 13.1, "c": 11.2}, "thermal_pressure_by_axis_at_300_K_MPa_per_K": {"a": 4.4, "b": 4.4, "c": 4.5}, "compliances_at_0_K_per_TPa": {"S11 + S12": 4.19, "S13": -1.16, "S33": 4.74}, "mean_linear_expansion_by_temperature_1e-6_per_K": {"100 K": 7.0, "200 K": 11.0, "300 K": 12.5, "400 K": 13.2, "500 K": 13.5, "700 K": 13.9, "1000 K": 14.1, "1300 K": null}, "mean_linear_expansion_from_300_to_1000_K_1e-6_per_K": 13.7, "fully_quasi_harmonic_expansion_at_300_K_1e-6_per_K": 13.3, "mean_gruneisen_parameter_at_300_K": 1.74, "mean_frequency_by_third_of_the_modes_cm-1": {"lowest": 122, "middle": 242, "highest": 496}, "gruneisen_parameter_by_third_of_the_modes": {"lowest": 1.9, "middle": 2.1, "highest": 1.1}, "part_of_mean_expansion_by_third_of_the_modes_1e-6_per_K": {"lowest": 5.2, "middle": 5.4, "highest": 1.9}, "thermal_pressure_at_300_K_MPa_per_K": 4.4, "zero_point_swelling_percent_of_volume": 0.75, "volume_at_300_K_Å3_per_atom": 13.71, "density_at_300_K_g_per_cm3": 6.74, "static_bulk_modulus_GPa": 121, "bulk_modulus_at_0_K_GPa": 118, "bulk_modulus_at_300_K_GPa": 114, "heat_capacity_at_constant_pressure_at_300_K_J_per_K_mol_atoms": 21.2, "specific_heat_at_300_K_J_per_g_K": 0.38, "calculated_wavevectors": [{"at": "q = (1/2, 0, 1/2)", "modes_as_cm-1_and_gruneisen_parameter": [[68, 1.4], [68, 1.4], [80, 1.2], [80, 1.2], [109, 1.7], [109, 1.7], [117, 2.2], [117, 2.2], [122, 2.1], [122, 2.1], [126, 1.6], [126, 1.6], [132, 2.1], [132, 2.1], [136, 2.3], [136, 2.3], [141, 1.9], [141, 1.9], [147, 2.1], [147, 2.1], [166, 1.6], [166, 1.6], [175, 2.43], [175, 2.43], [181, 2.58], [181, 2.58], [186, 2.77], [186, 2.77], [201, 2.82], [201, 2.82], [209, 2.47], [209, 2.47], [224, 2.61], [224, 2.61], [238, 1.84], [238, 1.84], [294, 1.47], [294, 1.47], [308, 1.38], [308, 1.38], [310, 1.21], [310, 1.21], [334, 1.26], [334, 1.26], [348, 1.25], [348, 1.25], [356, 1.1], [356, 1.1], [384, 1.02], [384, 1.02], [389, 1.06], [389, 1.06], [439, 1.0], [439, 1.0], [546, 1.13], [546, 1.13], [548, 1.13], [548, 1.13], [586, 1.02], [586, 1.02], [610, 0.96], [610, 0.96], [623, 0.94], [623, 0.94], [629, 0.89], [629, 0.89]]}]}, "structure": {"cell": {"a": 9.589, "c": 11.201}, "sites": [["Sr", "18e", 0.3649, 0, 0.25], ["Ni", "6a", 0, 0, 0.25], ["Pt", "6b", 0, 0, 0], ["O", "36f", 0.0257, 0.1744, 0.3852]], "relaxed_in": "r²SCAN+U (U = 2.4 eV on Ni)", "starting_structure": "a calculated one from the Materials Project"}, "ground_state": {"method": "r²SCAN+U", "program": "dft", "energy_above_hull_meV_per_atom": 0, "magnetic_order": "ferromagnetic", "kind_of_order_is_decided_in_this_method": false}, "notes_on_the_results": {"notes": ["As a check, another set that samples the zone more coarsely (one special wavevector, in a supercell of 44 atoms) gives a mean coefficient of 12.7 × 10⁻⁶/K and a mean Grüneisen parameter of 1.77, both at 300 K. Along an axis the two sets' coefficients differ by up to 0.5 × 10⁻⁶/K. Both sets were chosen by the learned potential PET-OMat, which gives 14.7 × 10⁻⁶/K for the mean coefficient at 300 K, on a structure that the potential relaxed and DFT didn't.", "By 1300 K its length along an axis has changed by over 1.7%, beyond which this first-order theory isn't trusted. At face value, and if the crystal stays solid, its mean coefficient is 14.2 × 10⁻⁶/K at 1300 K, which isn't counted as a result.", "In the coarser set of wavevectors, the Grüneisen parameters of the groups of modes differ by up to 0.06, and their mean frequencies by up to 4%.", "No mode at these wavevectors has a negative Grüneisen parameter.", "In DFT the crystal has no imaginary mode at the wavevectors that were calculated for these numbers, near the volume that zero-point motion gives it. It is stable throughout the zone in the learned potential PET-OMat, on a structure that the potential relaxed and DFT didn't.", "A separate calculation of its harmonic spectrum, by frozen waves, found no imaginary mode at its own wavevectors.", "The remaining notes are on the crystal's structure and ground state.", "The magnetic order is undecided, since the lowest states are too close to rank with confidence.", "The gap depends on the order: in r²SCAN+U and on the same k-points, another state, with opposed spins and no net moment, has a gap that is 0.13 eV wider."]}, "run_times": {"this_property": ["The learned potential PET-OMat, relaxation, and quasi-harmonic phonons in supercells (22-atom unit cell): 3.5 min on 4 vCPUs (AMD EPYC).", "r²SCAN+U single point, 110 runs (spin-polarised): from 9 s (22 atoms, 108 k-points) to 2.8 min (44 atoms, 24 k-points) on 16 vCPUs, summing to 2.7 h.", "Together these used 43 vCPU-hours."]}}